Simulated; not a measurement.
{"property": "adsorption energy beyond DFT", "adsorbate": "RuCp2", "adsorbate_name": "bis(cyclopentadienyl)ruthenium", "adsorbate_formula": "C10H10Ru", "surface": "Ru(0001), with a full layer of H in fcc hollows", "series": ["Adsorption of compounds of Ru on Ru(0001), with a full layer of H in fcc hollows, changing the ligands", "Adsorption of the compounds MCp2 on Ru(0001), with a full layer of H in fcc hollows, changing the central atom M", "Adsorption of RuCp2 on Ru(0001), changing how the surface is ended"], "definition": "The energy of the slab with one adsorbate, less those of the relaxed clean slab and the free adsorbate, so that a negative one means binding. It has no zero-point, thermal or spin–orbit term.", "slab": "The slab was cut from the bulk crystal, with 4 atomic layers. The lowest 2 are held at the bulk's places. Its cell has 64 Ru and 16 H, and one adsorbate on one side, which is 0.99 per nm².", "structures": "A value beyond DFT is from single points on r²SCAN+rVV10's lattice and structures, and not at its own minimum. The structure with the adsorbate is the lowest found in which it stays whole, from poses that learned potentials proposed. No atom of it is within bonding distance of the surface, and it has no ordinary hydrogen bond.", "methods": {"RPA": "Exact exchange and the RPA's correlation on PBEsol's orbitals, with PAW, cutoffs of 570 eV for the orbitals and 200 eV for the response, and the DFT code's own corrections for that cutoff and for the mesh. It takes the whole slab, without spin, in a cell 26 Å high, with a shifted 2×2 mesh, and the free adsorbate in a box. The slab has Fermi–Dirac smearing of 0.1 eV.", "the functionals": "Plane-wave PAW DFT, with a dipole correction and Gaussian smearing of 0.2 eV, extrapolated to none. r²SCAN+rVV10 relaxed the slabs at a cutoff of 570 eV with a shifted 2×2 mesh, and their energies are single points with a shifted 3×3 mesh. rev-vdW-DF2 and vdW-DF2 each relaxed the lowest structure and its references again, with no search of its own (so a looser form may be lower in it) and with the slab scaled to its own lattice, at 510 eV (570 for vdW-DF2). The free adsorbate is in a box, at Γ with 0.01 eV of smearing, relaxed from a conformer that the learned potential OrbMol chose. The DFT code's cutoffs are the middle of a smooth edge, and its single points have its search for lower electronic states. The slab's runs have no spin, and that with the adsorbate was tested for a magnetic state."}, "known_errors": {"beyond DFT": "This sort of face and adsorbate is unchecked against measurements. Against 16 measured energies of NH₃ and small organic molecules on Cu, Ag, Au and Pt, RPA erred by 0.12 eV (18%) on average, and missed our marks for changes between like cases; r²SCAN+rVV10 erred by 0.22 eV (31%) in the same cases. In tests of convergence alone, a finer mesh or a higher response cutoff moved the RPA by 0.01 eV (1%) on average.", "the functionals": "This sort of face wasn't checked against measurements. On others r²SCAN+rVV10 mostly bound small adsorbates too strongly, with mean errors of 23% for atoms, radicals and CO on bare metals, 31% for other molecules there and 41% on bare conducting compounds. Against the RPA on its own structures, on Cu, Ru, Mo and TiN, r²SCAN+rVV10 bound molecules more strongly by 0.42 eV on average (44%, in 38 cases), and atoms and radicals by 0.45 eV (12%, in 17). rev-vdW-DF2 did so by 21% and 13%. In 70 random cases, two searches that were at least as thorough as this one differed by over 0.05 eV in five (by up to 1.2 eV, or about 50%), and in a sixth only one of them found a minimum with the molecule whole. So a lower structure is missed in a few per cent or more. In 25 cases, 1.3 to 2 times the area moved the energy by 0.02 eV on average (1%), and 0.19 at most. On ten metallic faces two more held layers moved CO's and O's energies by 0.06 eV on average (2%), and by 0.13 at most."}, "adsorption_energy_eV": {"RPA": -0.47, "r²SCAN+rVV10": -0.61, "rev-vdW-DF2": -0.51, "vdW-DF2": -0.52}, "agreement": "All the methods agree on the sign.", "structure": {"about": "In Å, from the slab's nearest atom, with z along the outward normal.", "cell_ang": [[10.788, 0.0, 0.0], [-5.394, 9.343, 0.0], [0.0, 0.0, 28.0]], "adsorbate": ["Ru -0.29 3.28 3.85", "C 1.85 3.39 4.26", "C 1.66 2.99 2.90", "C 0.95 1.75 2.90", "C 0.70 1.38 4.25", "C 1.25 2.39 5.10", "H 2.35 4.28 4.60", "H 1.99 3.53 2.03", "H 0.65 1.19 2.02", "H 0.19 0.49 4.58", "H 1.23 2.40 6.18", "C -1.29 5.17 4.25", "C -1.85 4.16 5.09", "C -2.43 3.17 4.25", "C -2.23 3.56 2.89", "C -1.53 4.80 2.89", "H -0.78 6.07 4.58", "H -1.83 4.15 6.17", "H -2.94 2.27 4.58", "H -2.57 3.02 2.02", "H -1.23 5.36 2.02"], "nearest_atoms_of_the_slab": ["H 0.00 0.00 0.00", "H 2.70 4.68 0.00", "H 1.35 2.34 -0.01", "H -1.34 2.33 0.00", "H 0.01 4.67 0.00", "H -4.04 2.34 0.00", "H -2.70 4.68 -0.01", "H -1.35 7.01 0.00", "Ru -1.35 5.45 -1.03", "Ru -2.70 3.12 -1.03", "H 2.70 0.00 0.01", "H 4.05 2.34 0.01", "Ru 1.35 0.78 -1.03", "Ru 2.70 3.12 -1.03", "H -2.69 0.00 0.01", "H 1.35 7.01 0.01", "Ru 1.35 5.46 -1.03", "Ru 0.00 3.12 -1.03", "Ru -1.35 0.78 -1.03", "H -4.04 7.01 0.01", "H -5.39 4.67 0.01"]}, "run_times": ["the RPA on PBEsol's orbitals, in the DFT code, 2 runs (80 to 101 atoms): 214 to 230 s each on one H200.", "the RPA on PBEsol's orbitals, for the free adsorbate, in the DFT code (21 atoms): 56 s on one H200."]}